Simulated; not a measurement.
{"formula": "Bi2SiO5", "space_group": "Cmc2_1", "property": "point defect", "of": {"defect": "Al on Si's site"}, "method": {"name": "r²SCAN supercell at one k-point, searched from several starting structures in PBEsol, relaxed in VASP, given its energies by single points in our DFT code, corrected for its size, and set against HSE06's band edges", "program": "VASP 6.6.1 for the supercells' structures, with our DFT code for their energies, our DFT code for the band edges and the permittivity, and pydefect 0.10.1 for the correction", "known_error": "Twenty-four acceptors' levels were 0.26 eV from measured ones on average, and mostly too deep, and localised holes were up to 0.8 eV too deep; formation energies were 0.5 eV off for Schottky and Frenkel pairs, nearly all in halides, and a like calculation of neutral oxygen vacancies was 0.8 eV off. All those tests but the oxygen vacancies' had VASP's energies for the supercells, and not our DFT code's. The cells weren't relaxed again in our DFT code, which would usually change the energies only slightly."}, "notes": ["Charges from +3 to −1 were calculated, in a supercell of 64 atoms whose images lie 9.7 Å apart. There, at one mean-value k-point, away from Γ, VASP relaxed 13 defect structures with PBEsol, and then, with r²SCAN, the best at each charge that the defect held. A relaxation stops, often at its first step in the second functional, once it is predicted to gain under 4 meV more in the first or 8 meV in the second, and that gain is counted. One that runs out of steps may have up to 50 meV left. The size correction (after Kumagai and Oba) uses a static permittivity of 16 to 46 by axis.", "Only the nearest neighbours are listed, so longer bonds may be left out. In such a compound of Bi, HSE06's gap may be too wide as well as too narrow, and the levels' depths err with it. The edges' error also passes into the formation energies of charged states, and of those with a shallow or localised carrier.", "The remaining notes are on the crystal's structure and ground state.", "With spin–orbit coupling a gap in r²SCAN is usually too narrow, so it needn't be nearer the real one than the gap without."], "caution": "Some of these results are doubtful; see the notes after them.", "values": {"host_band_gap_eV": 4.02, "stable_charges": [0, -1], "further_charges_may_be_stable": true, "transition_levels": [{"charges": "0/-1", "above_valence_band_eV": 0.63, "below_conduction_band_eV": 3.4, "kind": "hole localised at the defect"}], "formation_energy_with_fermi_level_at_valence_band_top_eV": {"+1": null, "0": 1.22, "-1": 1.84}, "formation_energy_with_fermi_level_in_mid_gap_eV": -0.17, "growth_for_these_energies": {"favours_the_defect": "most", "chemical_potentials_from_elements_at_0_K_eV": {"Al": -6.71, "Si": -7.27}, "in_equilibrium_with": ["the phases into which the crystal would decompose, in its place", "O₂ gas at 1000 K and 1 bar", "solid Bi₁₂SiO₂₀ from the Materials Project", "solid Bi₂Al₄O₉ from the Materials Project"]}, "unpaired_electrons": {"0": 1, "-1": 0}}, "structure": {"cell": {"a": 15.236, "b": 5.49, "c": 5.34}, "sites": [["Bi", "8b", 0.1654, 0.2186, 0], ["Si", "4a", 0, 0.3223, 0.4382], ["O", "4a", 0, 0.4777, 0.7036], ["O", "8b", 0.0909, 0.1741, 0.4179], ["O", "8b", 0.2512, 0.4864, 0.2248]], "relaxed_in": "r²SCAN", "starting_structure": "a calculated one from the Materials Project"}, "ground_state": {"method": "r²SCAN", "program": "our DFT code", "energy_above_hull_meV_per_atom": 11, "magnetic_order": "none"}, "notes_on_the_results": {"notes": ["Aligned by the mean electrostatic potential, HSE06's valence-band top lies 0.55 eV below r²SCAN's, and its conduction-band bottom 0.20 eV above r²SCAN's, whose gap is 3.27 eV with the supercell's settings. These values leave out spin–orbit coupling, which narrows the ground state's gap by 0.35 eV. Unless it is said below, a deep level stays put while those edges move, so its depth changes by that edge's shift.", "The formation energies and levels are from single points in our DFT code with r²SCAN, at the same k-point, on the structures that VASP relaxed: the perfect cell's and the defect's at charges of +3, +2, +1, 0 and −1, and also as the trapped hole distorts it. The elements' energies are our DFT code's too, as the chemical potentials are. The structures, the spins, the orbitals that decide which states count and the relaxation that follows a capture are VASP's. So are r²SCAN's own gap and band edges above, and the energy by which the perfect crystal traps a carrier, which therefore compares only roughly with the energies here.", "At the level (0/−1) the hole is localised on and around one Bi (one with 6 O neighbours). Its energy is taken from the orbital that it empties, in the distorted cell with that orbital filled, since r²SCAN would spread it out, and moves with the valence-band top from r²SCAN to HSE06. In our tests holes that spread this far over their neighbours came out 0.2 to 0.3 eV too deep in a cell of the usual size. It isn't known whether the defect can turn positive, since no starting structure put a second hole into the first one's distortion.", "At a charge of −1, it has 4 O at 1.73 to 1.77 Å, where Si had 4 O at 1.61 to 1.67 Å. At a charge of 0 the defect has the localised hole. 26% of its orbital is on one Bi, with 58% in all on five O nearby. The Bi's 6 bonds to O, of 2.19 to 2.58 Å, shorten by between 0.06 and 0.12 Å.", "At a charge of +1 it or the atoms near it can rearrange, but the best such structure that was found didn't come out stable: it has 4 O at 1.69 to 1.77 Å, where Si had 4 O at 1.61 to 1.67 Å, and lies 0.3 Å off the site, and 2 O atoms have moved 0.7 to 0.8 Å off their sites.", "These energies put the crystal 11 meV per atom above its competing phases of other formulas, which is within the functional's error, so it is taken as level with them, which narrows the chemical potentials' range or fixes them.", "The following capture's numbers are only for information, and aren't settled, since the carrier is loosely trapped, and in GaN such a one's emission came out 0.8 eV too low. At a charge of 0 the defect can capture an electron from the conduction-band bottom, which frees 3.40 eV. The atoms then move, by 3.7 amu^½ Å in mass-weighted distance, and give 0.81 eV to phonons, so the emission peaks at 2.58 eV. Of that relaxation, 0.31 eV is the correction for the cell's size, mostly for the ions' polarisation beyond it. The motion and its forces are only those within the cell. By the forces that set off that motion, the phonons' mean energy is 61 meV, and so the Huang–Rhys factor is 13. That makes the band 0.52 eV wide at half its height in the cold, and 0.58 eV at 300 K. The two states' parabolas cross 2.0 eV up, which is the classical barrier to capture without light. Any error in HSE06's gap passes into these energies.", "At a charge of +2, r²SCAN's own state would be stable. It is left out, since this method can't put a further hole's energy on the same footing as the trapped first one's, so the defect may well turn positive.", "A state at a charge of +3 isn't counted, since this method can't put a further, loosely held hole on the same footing as the trapped first one.", "By this method a hole also traps itself in the perfect crystal, by 0.32 eV, so no more than the rest of its depth binds it to the defect.", "O₂ is taken as no richer than at 1000 K and 1 bar, and all else is at 0 K. With the Fermi level less than 2.18 eV below the conduction-band bottom its energy is below zero, so it would form until it had pushed the Fermi level back.", "With two or more holes, this defect may have a lower structure than the search found, since two O atoms can then bond, and not every pair was tried. So the values that this is likeliest to change aren't given, and the others are for the structures that were found.", "The remaining notes are on the crystal's structure and ground state.", "Without spin–orbit coupling, a wide gap in r²SCAN of an oxide of Bi is typically within about 10% of the measured edge of absorption."]}, "run_times": {"this_property": ["Our DFT code, HSE06 single point (16 atoms, 24 k-points): 20 s on 16 vCPUs (AMD EPYC).", "Our DFT code, r²SCAN single point with band energies, 2 runs (16 atoms, 100 k-points): 19 s (bands at 4 k-points) and 31 s (bands at 14 k-points) on 4 vCPUs.", "Our DFT code, r²SCAN DFPT Γ-point phonons, permittivity and Born charges with their ground state (16 atoms, 36 k-points, 36-point k-mesh for the density and further k-points of its own for the field's response): 72 s on 4 vCPUs (AMD EPYC 9R05).", "Our DFT code, r²SCAN DFPT Γ-point phonons with their ground state (16 atoms, 200 k-points): 54 s on 16 vCPUs (AMD EPYC).", "pydefect, finite-size charge corrections, 20 runs: 2 to 4 s each on 4 vCPUs, summing to 57 s.", "Our DFT code, r²SCAN single point, 7 runs (64 atoms, 1 k-point): from 22 s (charged cell) to 53 s (spin-polarised) on 4 vCPUs (Intel Xeon), summing to 3.7 min.", "Its runs, timed or not, include those on the perfect crystal, and any on an element, but not those behind its hull of competing phases."]}}